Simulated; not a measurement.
{"formula": "Cu2Al2Te3Se", "space_group": "C2", "property": "large polarons", "method": {"name": "r²SCAN+rVV10, by Fröhlich's model and Feynman's solution of it, from the band masses, the Born charges and the vibrations at Γ, with the response to a field in r²SCAN", "program": "dft", "known_error": "In our tests on six simple semiconductors and halides, the electrons' coupling lay within 20% of the value that follows from measurements in five (listed by Devreese, arXiv:cond-mat/0004497) and was half of it in CuCl (whose measured phonon we took from memory), and holes, edges of d or f bands and compounds of Pb, Bi or Po weren't tested."}, "notes": ["Spin–orbit coupling is left out. Where an edge is made of the levels of Te or Se, other than s levels, it can change that carrier's mass severalfold, and the other values change with the mass.", "Masses are in electron masses, at the polar phonons' energy from each band edge, and α is the Fröhlich coupling. The model leaves out short-range forces, which can trap a carrier whatever its α.", "The remaining notes are on the crystal's structure and ground state.", "r²SCAN+rVV10 puts Cu's and Ag's filled d levels too high, so such a compound's gap is typically 0.6 to 1.1 eV too narrow, and can close."], "caution": "Some of these results are doubtful; see the notes after them.", "structure": {"cell": {"a": 13.076, "b": 5.901, "c": 5.909, "beta": 116.39}, "sites": [["Cu", "4c", 0.1195, 0, 0.8569], ["Al", "4c", 0.1204, 0.474, 0.3827], ["Te", "2a", 0, 0.7421, 0], ["Te", "4c", 0.2498, 0.7359, 0.7594], ["Se", "2b", 0, 0.236, 0.5]], "relaxed_in": "r²SCAN+rVV10", "starting_structure": "a calculated one from the Open Quantum Materials Database"}, "values": {"electron_frohlich_coupling": 0.166, "electron_polaron_binding_meV": 6.2, "electron_polaron_mass_m_e": 0.2, "hole_frohlich_coupling": 0.269, "hole_polaron_binding_meV": 10, "hole_polaron_mass_m_e": 0.46, "mean_longitudinal_polar_phonon_meV": 37}, "ground_state": {"method": "r²SCAN+rVV10", "program": "dft", "energy_above_hull_meV_per_atom": 13, "magnetic_order": "none"}, "notes_on_the_results": {"notes": ["ε∞ is 8.25 and ε₀ is 9.89, and 1/ε∞ − 1/ε₀, as a mean over directions, is 0.0201. The longitudinal polar modes that screen most lie between 22 and 44 meV.", "Electrons, at Γ: the conductivity mass is 0.19, and α uses ⟨√m⟩² = 0.18. Summed over the polar modes, α is 0.17, and with a mean phonon of 37 meV the length √(ħ/2mω) is 23.7 Å. The polaron is bound by 6.2 meV, and its mass is 0.20.", "Holes, at Γ: the conductivity mass is 0.43, and α uses ⟨√m⟩² = 0.49. Summed over the polar modes, α is 0.27, and with a mean phonon of 37 meV the length √(ħ/2mω) is 14.4 Å. The polaron is bound by 10.1 meV, and its mass is 0.46. With the band's anisotropy, the coupling adds to the polaron's mass, to first order, as α = 0.36 would in a round band. By direction and band, the masses run from about 0.15 to 2.2 or more, so one mass stands for them only roughly.", "Each band within 0.12 eV of an edge is calculated out to 0.4 Å⁻¹ from it, and interpolated smoothly between the calculated directions. The conductivity mass is from the carriers' mean squared speed in those bands, by Boltzmann's weights. Their kT is set to two fifths of the phonons' energy, so that a parabolic band's current would be carried at that energy.", "For the coupling and the range of masses, a band is taken as a parabola in each direction, which understates α and the polaron's mass where it flattens further out. Where it doesn't reach the phonons' energy, the parabola is fitted where it comes nearest to that, and is rough. In the coupling, a split-off band counts by its Boltzmann factor at 300 K, or is left out if it's over 0.04 eV away and flat in some direction. A polaron's mass is the conductivity mass times the factor that Feynman's whole solution gives for the ellipsoid that best fits its band.", "With so narrow a calculated gap, ε∞ and a light band's mass can be far off, and the polarons' values with them."]}, "run_times": {"this_property": ["r²SCAN+rVV10 finite-difference Γ-point phonons with their ground state (8 atoms, 128 k-points): 2.6 min on 16 vCPUs (Intel Xeon).", "r²SCAN DFPT permittivity and Born charges with their ground state (8 atoms, 128 k-points, 128-point k-mesh for the density and further k-points of its own for the field's response): 50 s on 16 vCPUs (AMD EPYC).", "r²SCAN+rVV10 single point with band energies (8 atoms, 48 k-points, bands at 105 k-points): 10 s on 16 vCPUs (AMD EPYC).", "r²SCAN+rVV10 single point with band energies, 2 runs (8 atoms, 48 k-points, bands at 15 k-points): 9 to 10 s each on 4 vCPUs (AMD EPYC).", "Together these used 59 vCPU-minutes."]}}